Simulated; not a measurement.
{"series": "The ions of CuCp₂₋ₙ(OH)ₙ, in the gas", "what_changes": "the number of Cp ligands that OH replaces, n", "about": "These values are gathered from the members' own records, and the series may have further members that aren't given here. A pair of members is compared in the methods that have both. The methods disagree on it if two put it in opposite orders, each by more than any stated margin, and it's otherwise too close to tell if one is within that margin. Signs are counted likewise. A percentage is null where the mean size is within the margin. Agreement between methods doesn't show that they're right.", "quantities": [{"quantity": "the vertical ionisation energy, in eV", "methods_and_checks": ["Single points in PySCF, in a triple-zeta basis with diffuse functions (quadruple zeta for CCSD(T)), on ωB97X-D3(BJ) structures, with a shared spin–orbit shift and, unless the value is vertical, zero-point energy. A member may never have been made. The check that follows covers only the members that are marked as within it. On 24 measured vertical ionisation energies of transition metals' compounds (d⁰ and d¹⁰ halides and oxides, metallocenes and two carbonyls), ωB97M-V is off by a mean of 0.22 eV (2.3%), which passes the limit of 5% that was set beforehand, as do its trends."], "members": [{"member": "CuCp2", "note": "In ωB97M-V, CuCp2⁺ at the neutral's structure is a mixture of spins (⟨S²⟩ is 0.53, against 0.00 for a pure singlet), and no energy is corrected for that.", "ωB97M-V": 7.17, "PBE0-D3(BJ)": 6.95, "r²SCAN-D4": 6.74, "B2GP-PLYP-D3(BJ)": 6.41}, {"member": "CuCp(OH)", "ωB97M-V": 8.47, "PBE0-D3(BJ)": 8.28, "r²SCAN-D4": 8.01, "B2GP-PLYP-D3(BJ)": 8.58, "CCSD(T)": 8.49}, {"member": "Cu(OH)2", "note": "In ωB97M-V, Cu(OH)2⁺ at the neutral's structure is a mixture of spins (⟨S²⟩ is 0.86, against 0.00 for a pure singlet), and no energy is corrected for that.", "ωB97M-V": 10.53, "PBE0-D3(BJ)": 10.46, "r²SCAN-D4": 10.32, "B2GP-PLYP-D3(BJ)": 10.01, "CCSD(T)": 10.54}], "agreement": {"margin": 0.05, "all methods": {"on_each_member's_sign": {"agree": 3, "disagree": 0}, "on_each_pair's_order": {"agree": 3, "disagree": 0}}, "PBE0-D3(BJ) against ωB97M-V": {"on_each_member's_sign": {"agree": 3, "disagree": 0}, "on_each_pair's_order": {"agree": 3, "disagree": 0}, "mean_difference": -0.16, "mean_absolute_difference_as_percent_of_the_mean_size": 1.8, "mean_absolute_difference_in_changes_between_members_as_percent_of_their_mean_size": 4.5}, "r²SCAN-D4 against ωB97M-V": {"on_each_member's_sign": {"agree": 3, "disagree": 0}, "on_each_pair's_order": {"agree": 3, "disagree": 0}, "mean_difference": -0.367, "mean_absolute_difference_as_percent_of_the_mean_size": 4.2, "mean_absolute_difference_in_changes_between_members_as_percent_of_their_mean_size": 7.4}, "B2GP-PLYP-D3(BJ) against ωB97M-V": {"on_each_member's_sign": {"agree": 3, "disagree": 0}, "on_each_pair's_order": {"agree": 3, "disagree": 0}, "mean_difference": -0.39, "mean_absolute_difference_as_percent_of_the_mean_size": 5.3, "mean_absolute_difference_in_changes_between_members_as_percent_of_their_mean_size": 25.9}, "CCSD(T) against ωB97M-V": {"on_each_member's_sign": {"agree": 2, "disagree": 0}, "on_each_pair's_order": {"agree": 1, "disagree": 0}, "mean_difference": 0.015, "mean_absolute_difference_as_percent_of_the_mean_size": 0.2, "mean_absolute_difference_in_changes_between_members_as_percent_of_their_mean_size": 0.5}}}, {"quantity": "the adiabatic ionisation energy, in eV", "methods_and_checks": ["Single points in PySCF, in a triple-zeta basis with diffuse functions (quadruple zeta for CCSD(T)), on ωB97X-D3(BJ) structures, with a shared spin–orbit shift and, unless the value is vertical, zero-point energy. A member may never have been made. Each ion has the lowest form that any start reached. Other isomers weren't searched for, and may lie lower. The check that follows covers only the members that are marked as within it. On 23 measured adiabatic ionisation energies of transition metals' compounds (small oxides, carbonyls, Cp compounds and three monofluorides), ωB97M-V is off by a mean of 0.22 eV (2.9%), which passes the limit of 5% that was set beforehand, as do its trends."], "members": [{"member": "CuCp2", "note": "CuCp2⁺ has 2 stretched or broken Cu–C bonds (3.12 Å) and 1 new C–C contact at a bonding distance (1.56 Å). So this value isn't comparable with an intact ion's.", "ωB97M-V": 6.13, "PBE0-D3(BJ)": 6.25, "r²SCAN-D4": 6.63, "B2GP-PLYP-D3(BJ)": 5.57}, {"member": "CuCp(OH)", "ωB97M-V": 8.24, "PBE0-D3(BJ)": 8.08, "r²SCAN-D4": 7.81, "B2GP-PLYP-D3(BJ)": 8.33, "CCSD(T)": 8.28}, {"member": "Cu(OH)2", "ωB97M-V": 10.26, "PBE0-D3(BJ)": 10.16, "r²SCAN-D4": 10.0, "B2GP-PLYP-D3(BJ)": 9.83, "CCSD(T)": 10.4}], "agreement": {"margin": 0.05, "all methods": {"on_each_member's_sign": {"agree": 3, "disagree": 0}, "on_each_pair's_order": {"agree": 3, "disagree": 0}}, "PBE0-D3(BJ) against ωB97M-V": {"on_each_member's_sign": {"agree": 3, "disagree": 0}, "on_each_pair's_order": {"agree": 3, "disagree": 0}, "mean_difference": -0.0467, "mean_absolute_difference_as_percent_of_the_mean_size": 1.5, "mean_absolute_difference_in_changes_between_members_as_percent_of_their_mean_size": 6.8}, "r²SCAN-D4 against ωB97M-V": {"on_each_member's_sign": {"agree": 3, "disagree": 0}, "on_each_pair's_order": {"agree": 3, "disagree": 0}, "mean_difference": -0.0633, "mean_absolute_difference_as_percent_of_the_mean_size": 4.8, "mean_absolute_difference_in_changes_between_members_as_percent_of_their_mean_size": 22.5}, "B2GP-PLYP-D3(BJ) against ωB97M-V": {"on_each_member's_sign": {"agree": 3, "disagree": 0}, "on_each_pair's_order": {"agree": 3, "disagree": 0}, "mean_difference": -0.3, "mean_absolute_difference_as_percent_of_the_mean_size": 4.4, "mean_absolute_difference_in_changes_between_members_as_percent_of_their_mean_size": 15.7}, "CCSD(T) against ωB97M-V": {"on_each_member's_sign": {"agree": 2, "disagree": 0}, "on_each_pair's_order": {"agree": 1, "disagree": 0}, "mean_difference": 0.09, "mean_absolute_difference_as_percent_of_the_mean_size": 1.0, "mean_absolute_difference_in_changes_between_members_as_percent_of_their_mean_size": 5.0}}}, {"quantity": "the adiabatic electron affinity, in eV", "methods_and_checks": ["Single points in PySCF, in a triple-zeta basis with diffuse functions (quadruple zeta for CCSD(T)), on ωB97X-D3(BJ) structures, with a shared spin–orbit shift and, unless the value is vertical, zero-point energy. A member may never have been made. Each ion has the lowest form that any start reached. Other isomers weren't searched for, and may lie lower. The check that follows covers only the members that are marked as within it. On 36 measured adiabatic electron affinities of transition metals' compounds (mostly oxides and carbonyls, with only two halides), ωB97M-V is off by a mean of 0.20 eV (9.8%), which passes the limit of 12% that was set beforehand, as do its trends."], "members": [{"member": "CuCp2", "note": "CuCp2⁻ has 2 stretched or broken Cu–C bonds (3.03, 3.04 Å). So this value isn't comparable with an intact ion's. The double hybrid lies 0.68 eV outside the other functionals' range for this value. Either side may be wrong, as where one determinant describes a species badly.", "ωB97M-V": 2.18, "PBE0-D3(BJ)": 2.08, "r²SCAN-D4": 1.95, "B2GP-PLYP-D3(BJ)": 2.86}, {"member": "CuCp(OH)", "note": "CuCp(OH)⁻ has 1 stretched or broken Cu–C bond (3.11 Å). So this value isn't comparable with an intact ion's. The double hybrid lies 0.85 eV outside the other functionals' range for this value. Either side may be wrong, as where one determinant describes a species badly.", "ωB97M-V": 2.28, "PBE0-D3(BJ)": 2.15, "r²SCAN-D4": 2.02, "B2GP-PLYP-D3(BJ)": 3.13, "CCSD(T)": 2.4}, {"member": "Cu(OH)2", "note": "The double hybrid lies 0.77 eV outside the other functionals' range for this value. Either side may be wrong, as where one determinant describes a species badly.", "ωB97M-V": 2.53, "PBE0-D3(BJ)": 2.31, "r²SCAN-D4": 2.18, "B2GP-PLYP-D3(BJ)": 3.3, "CCSD(T)": 2.71}], "agreement": {"margin": 0.05, "all methods": {"on_each_member's_sign": {"agree": 3, "disagree": 0}, "on_each_pair's_order": {"agree": 3, "disagree": 0}}, "PBE0-D3(BJ) against ωB97M-V": {"on_each_member's_sign": {"agree": 3, "disagree": 0}, "on_each_pair's_order": {"agree": 3, "disagree": 0}, "mean_difference": -0.15, "mean_absolute_difference_as_percent_of_the_mean_size": 6.4, "mean_absolute_difference_in_changes_between_members_as_percent_of_their_mean_size": 34.3}, "r²SCAN-D4 against ωB97M-V": {"on_each_member's_sign": {"agree": 3, "disagree": 0}, "on_each_pair's_order": {"agree": 3, "disagree": 0}, "mean_difference": -0.28, "mean_absolute_difference_as_percent_of_the_mean_size": 12.0, "mean_absolute_difference_in_changes_between_members_as_percent_of_their_mean_size": 34.3}, "B2GP-PLYP-D3(BJ) against ωB97M-V": {"on_each_member's_sign": {"agree": 3, "disagree": 0}, "on_each_pair's_order": {"agree": 3, "disagree": 0}, "mean_difference": 0.767, "mean_absolute_difference_as_percent_of_the_mean_size": 32.9, "mean_absolute_difference_in_changes_between_members_as_percent_of_their_mean_size": 48.6}, "CCSD(T) against ωB97M-V": {"on_each_member's_sign": {"agree": 2, "disagree": 0}, "on_each_pair's_order": {"agree": 1, "disagree": 0}, "mean_difference": 0.15, "mean_absolute_difference_as_percent_of_the_mean_size": 6.2, "mean_absolute_difference_in_changes_between_members_as_percent_of_their_mean_size": 24.0}}}, {"quantity": "the peak of the total cross section for ionisation by electrons, in Å²", "methods_and_checks": ["The binary-encounter-Bethe (BEB) model, on PySCF's Hartree–Fock orbitals with its threshold moved to DFT's ionisation energy, or on G₀W₀'s levels from ωB97X-D3(BJ). Both have core potentials beyond Ne. On 1 measured peak cross section of a transition metal's compound, BEB on Hartree–Fock's levels is off by 0.30 Å² (2.0%), but that is too few to judge."], "members": [{"member": "CuCp2", "BEB on Hartree–Fock's levels": 24.0, "BEB on G₀W₀'s levels": 27.8}, {"member": "CuCp(OH)", "BEB on Hartree–Fock's levels": 14.4, "BEB on G₀W₀'s levels": 16.6}, {"member": "Cu(OH)2", "BEB on Hartree–Fock's levels": 6.27, "BEB on G₀W₀'s levels": 7.56}], "agreement": {"BEB on G₀W₀'s levels against BEB on Hartree–Fock's levels": {"on_each_member's_sign": {"agree": 3, "disagree": 0}, "on_each_pair's_order": {"agree": 3, "disagree": 0}, "mean_difference": 2.43, "mean_absolute_difference_as_percent_of_the_mean_size": 16.3, "mean_absolute_difference_in_changes_between_members_as_percent_of_their_mean_size": 14.2}}}, {"quantity": "the mean static electronic polarisability, in Å³", "methods_and_checks": ["ωB97M-V without its VV10 term, in PySCF, with all electrons in x2c-TZVPPall and diffuse functions. The polarisability is the electronic part alone, from the dipole in small static fields. The check that follows covers only the members that are marked as within it. On 16 measured polarisabilities (of hydrides, halides, three metallocenes and OsO4), ωB97M-V is off by a mean of 0.31 Å³ (3.6%), which passes the limit of 6% that was set beforehand, as do its trends."], "members": [{"member": "CuCp2", "ωB97M-V": 22.1}, {"member": "CuCp(OH)", "ωB97M-V": 13.4}, {"member": "Cu(OH)2", "ωB97M-V": 6.39}]}]}